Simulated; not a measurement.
{"material": "amorphous SiO₂/largely crystalline HfO₂ with an oxide layer of Gd", "family": "dipole layers between amorphous silica and largely crystalline hafnia", "design": {"dopant": "Gd", "codopant": null, "share": 50}, "added_cations_1e14_per_cm2": {"Gd": 7.26}, "method": "Learned potentials made this structure. NEP89 quenched the two films, and PET-MAD relaxed them, and then, with every mass set to 25 u, melted the middle of the stack at 5000 K, held it at 3200 K for 4.5 ps, cooled it to 1400 K in 9 ps and then to 100 K, and relaxed it. r²SCAN in VASP at 420 eV (PAW, Γ point, dipole correction) then relaxed it for up to 12 steps, towards 0.12 eV/Å. Atoms tagged 0 stayed where the potentials put them, and those tagged 2 moved as one body. A threshold shift is the vacuum step of a blank, which is the same stack with a layer of HfO₂, less this stack's. The learned potential is poor for open 4f shells, so it melted Y in place of Gd, and only the DFT relaxation tells the two apart. There Gd is trivalent, with its 4f electrons held in the core, so their levels are left out of the gap. Our DFT code has no PAW file of Eu, Gd or Yb with 4f in the core, so VASP calculated these cells. The undoped ones are our DFT code's.", "check_against_measurements": "This method missed its check: for six elements, differences between mean shifts were 0.32 V off, where 0.25 was allowed and predicting no change gives 0.44. That supports a large change's direction, and not its size. The other quantities are unchecked. Measured with Gd alone, in other stacks: about −0.35 V from a cap of unknown dose, though +0.11 V without the gate's silicon overlayer (Caraveo-Frescas et al., Applied Physics Letters, 2012).", "limits": "There is no silicon channel, gate metal or fixed charge, and the layer was put at the interface by hand. The potentials have no explicit long-range electrostatics. PET-MAD's energies favour large dipoles more than r²SCAN's do, so it probably exaggerates differences between layers. The slab's free faces can set its gap. The melt's height is fixed by an assumed volume for each oxide, which the added thickness mostly repeats.", "note": "This is one small glass. Its step scatters from glass to glass by 0.6 to 1.2 V, depending on the layer, so only the mean of many is a prediction. A state's shares are of its weight inside VASP's PAW spheres, and another division would give other shares.", "zero_of_the_shifts": "The blank only adds HfO₂ to HfO₂, which should shift nothing, yet its vacuum step lies 0.26 ± 0.05 V from that of the stack with no layer, for an unknown cause. So the zero of these shifts is unsure by about that much, and those from the blank were mostly more negative than the measured ones.", "threshold_shift_of_all_cells_V": {"mean": -0.396, "standard_error": 0.07, "cells": 127, "mean_from_the_stack_with_no_layer": -0.132}, "r2SCAN": {"vacuum_step_hafnia_less_silica_eV": -1.843, "slab_gap_eV": 3.938, "highest_filled_state_shares": {"Si": 0.0, "O": 0.94, "Hf": 0.03, "Gd": 0.02}, "lowest_empty_state_shares": {"Si": 0.0, "O": 0.14, "Hf": 0.85, "Gd": 0.0}, "threshold_shift_V": 0.217, "largest_force_left_eV_per_angstrom": 0.379, "dopants": {"Gd": {"effective_coordination_number": 5.09, "oxygen_bond_angstrom": 2.283, "share_of_its_oxygens_on_Si": 0.68, "share_of_its_oxygens_on_Hf": 0.42}}, "Si_O_Si_bridges": 37, "oxygens_on_one_Si": 22, "O_O_bonds": 0}, "structure_from_the_learned_potentials": {"cell_angstrom": [10.5, 10.5, 29.0], "elements": "Si Si O O Si O O Si O Si Si Si O O O O Si Si O O O O Si O O O O O Si O Si O O O O O Si O Si O Si O O O O O O O O O Si O Si Si Si Si O Si O O O O O Si Si O O O O O O Si O O O O O O Hf O O O O O Hf O O Hf O Hf O O Hf O O O Hf Hf O Hf Hf O O Hf O O O O Hf Hf O Hf Hf Hf O O O O Hf O O O O O O O Hf O Hf Hf O O Hf O O O O Hf Hf Hf O Hf O O O Gd O O O Gd O Gd O Gd O Gd O O Gd Gd O O Gd O", "tags": "10011110111001011101001010100101101010011100011111101000111000010011101011221221211222222111112112122221121222212121111222111111212221212121112211111111111111111111", "positions_angstrom": [[7.893, 6.875, 13.165], [10.06, 7.42, 6.131], [2.42, 7.739, 7.269], [3.606, 7.967, 9.541], [8.2, 2.398, 11.304], [0.656, 3.555, 9.203], [6.118, 5.514, 10.23], [6.4, 3.985, 6.677], [5.61, 10.084, 10.36], [2.241, 1.534, 11.711], [9.315, 2.828, 16.88], [7.18, 6.887, 5.824], [9.618, 8.591, 7.183], [3.752, 1.503, 12.298], [2.889, 2.609, 8.193], [1.013, 9.405, 10.021], [0.558, 3.63, 10.796], [7.387, 4.717, 9.468], [6.654, 5.325, 5.735], [0.473, 5.25, 11.068], [2.307, 5.9, 5.474], [6.117, 7.909, 5.094], [4.785, 4.87, 11.058], [0.992, 3.598, 6.667], [4.112, 4.025, 9.861], [8.722, 7.001, 5.265], [10.058, 7.587, 11.0], [6.251, 1.048, 8.241], [8.091, 9.01, 7.547], [5.054, 3.865, 12.394], [3.432, 8.661, 8.119], [2.27, 1.109, 10.192], [8.935, 7.822, 13.978], [0.709, 1.144, 8.115], [7.37, 3.369, 10.318], [4.889, 4.062, 7.247], [9.546, 6.094, 11.017], [2.571, 5.163, 7.948], [4.986, 8.916, 5.719], [1.213, 0.696, 12.627], [1.595, 0.11, 9.118], [2.366, 9.544, 14.688], [0.806, 8.001, 5.227], [0.138, 6.085, 6.892], [6.625, 2.439, 6.096], [3.313, 3.023, 14.415], [7.869, 0.948, 10.636], [8.724, 5.701, 12.357], [7.87, 2.618, 12.833], [8.701, 5.627, 9.714], [6.192, 0.608, 15.082], [2.778, 10.134, 8.112], [2.769, 8.338, 13.654], [1.266, 2.675, 8.002], [3.678, 4.028, 8.313], [6.469, 0.862, 6.616], [7.684, 0.106, 14.932], [4.369, 2.614, 13.269], [6.958, 5.934, 14.105], [7.447, 4.266, 7.876], [7.717, 10.283, 6.56], [4.834, 8.659, 7.325], [3.55, 8.438, 5.032], [6.825, 0.208, 9.579], [1.484, 5.181, 6.722], [7.299, 7.582, 7.31], [9.782, 2.749, 11.179], [7.811, 9.494, 9.042], [10.388, 3.28, 18.026], [5.354, 0.035, 5.692], [5.18, 9.876, 15.115], [2.321, 7.546, 5.654], [5.561, 4.514, 16.183], [7.589, 1.011, 20.288], [3.588, 4.507, 23.916], [6.033, 8.002, 23.964], [3.021, 1.027, 20.185], [6.352, 6.25, 22.152], [7.469, 1.002, 22.432], [7.414, 6.333, 18.44], [3.632, 6.247, 21.956], [10.028, 1.824, 15.913], [2.391, 8.016, 20.327], [8.886, 9.749, 21.955], [7.47, 4.501, 22.438], [8.84, 8.002, 23.913], [3.586, 1.003, 23.907], [2.221, 7.999, 22.434], [6.028, 0.997, 23.957], [1.189, 4.644, 18.745], [5.339, 2.445, 18.707], [3.05, 0.824, 16.361], [9.085, 9.822, 19.907], [4.986, 7.922, 19.864], [8.834, 1.004, 23.908], [2.708, 3.316, 18.12], [3.631, 9.605, 19.767], [10.134, 6.25, 23.541], [1.368, 7.844, 12.961], [2.221, 4.501, 22.438], [4.886, 9.748, 23.536], [6.351, 2.752, 22.15], [1.106, 9.75, 22.154], [8.862, 9.052, 15.599], [4.922, 4.801, 19.488], [6.032, 4.497, 23.968], [10.321, 6.121, 18.297], [8.88, 2.755, 21.956], [4.883, 6.248, 23.544], [2.218, 1.002, 22.436], [3.631, 2.758, 21.957], [0.983, 7.883, 18.332], [7.473, 7.999, 22.438], [3.75, 2.941, 19.807], [1.102, 6.249, 22.147], [10.205, 0.952, 19.868], [2.389, 6.279, 18.311], [7.728, 8.06, 20.278], [9.304, 2.742, 19.907], [8.838, 4.507, 23.914], [3.634, 9.747, 21.951], [1.101, 2.75, 22.146], [6.099, 1.466, 16.487], [10.224, 8.169, 19.843], [7.913, 9.802, 18.196], [2.488, 4.543, 20.366], [3.628, 9.388, 16.27], [10.358, 4.465, 20.263], [10.133, 9.749, 23.543], [3.77, 6.36, 19.847], [0.783, 7.998, 23.964], [0.777, 1.002, 23.965], [4.883, 2.75, 23.543], [10.342, 8.679, 16.954], [0.781, 4.498, 23.964], [7.832, 4.391, 20.179], [3.59, 8.001, 23.906], [6.511, 8.166, 18.306], [10.132, 2.75, 23.541], [8.928, 6.251, 19.815], [5.223, 10.071, 18.544], [6.654, 0.942, 18.422], [6.357, 9.748, 22.144], [8.88, 6.252, 21.955], [4.792, 7.799, 17.241], [7.195, 3.793, 14.419], [3.612, 8.676, 12.33], [3.586, 7.487, 14.794], [8.418, 3.98, 16.207], [1.958, 7.369, 10.862], [2.54, 9.225, 18.068], [5.268, 8.129, 11.068], [5.643, 1.912, 14.12], [5.481, 6.693, 15.525], [8.184, 2.373, 18.096], [1.232, 0.932, 14.881], [7.038, 7.804, 12.212], [1.796, 3.122, 11.692], [10.296, 9.327, 12.408], [6.664, 4.332, 18.154], [7.223, 7.982, 16.337], [10.206, 9.997, 14.426], [4.078, 2.711, 16.453], [3.909, 6.124, 11.494]]}, "structure_after_r2SCAN": {"cell_angstrom": [10.5, 10.5, 29.0], "elements": "Si Si O O Si O O Si O Si Si Si O O O O Si Si O O O O Si O O O O O Si O Si O O O O O Si O Si O Si O O O O O O O O O Si O Si Si Si Si O Si O O O O O Si Si O O O O O O Si O O O O O O Hf O O O O O Hf O O Hf O Hf O O Hf O O O Hf Hf O Hf Hf O O Hf O O O O Hf Hf O Hf Hf Hf O O O O Hf O O O O O O O Hf O Hf Hf O O Hf O O O O Hf Hf Hf O Hf O O O Gd O O O Gd O Gd O Gd O Gd O O Gd Gd O O Gd O", "tags": "10011110111001011101001010100101101010011100011111101000111000010011101011221221211222222111112112122221121222212121111222111111212221212121112211111111111111111111", "positions_angstrom": [[7.736, 7.229, 13.106], [10.06, 7.42, 6.131], [2.42, 7.739, 7.269], [3.588, 8.064, 9.585], [8.124, 2.438, 11.282], [0.627, 3.596, 9.175], [6.084, 5.583, 10.196], [6.4, 3.985, 6.677], [5.54, 10.22, 10.373], [2.173, 1.612, 11.67], [8.942, 3.363, 16.814], [7.18, 6.887, 5.824], [9.618, 8.591, 7.183], [3.618, 1.656, 12.412], [2.889, 2.609, 8.193], [0.922, 9.498, 10.014], [0.468, 3.7, 10.76], [7.325, 4.726, 9.458], [6.654, 5.325, 5.735], [0.328, 5.284, 11.163], [2.307, 5.9, 5.474], [6.117, 7.909, 5.094], [4.721, 5.016, 11.0], [0.992, 3.598, 6.667], [4.07, 4.094, 9.861], [8.722, 7.001, 5.265], [9.963, 7.63, 10.955], [6.251, 1.048, 8.241], [8.091, 9.01, 7.547], [5.012, 4.037, 12.328], [3.432, 8.661, 8.119], [2.36, 1.096, 10.186], [8.684, 7.968, 14.177], [0.709, 1.144, 8.115], [7.249, 3.354, 10.279], [4.889, 4.062, 7.247], [9.421, 6.155, 11.088], [2.571, 5.163, 7.948], [4.986, 8.916, 5.719], [1.018, 0.844, 12.479], [1.613, 0.144, 9.109], [2.021, 9.946, 14.633], [0.806, 8.001, 5.227], [0.138, 6.085, 6.892], [6.625, 2.439, 6.096], [3.132, 3.495, 14.279], [7.884, 0.942, 10.658], [8.534, 5.892, 12.454], [7.795, 2.731, 12.802], [8.642, 5.594, 9.787], [5.902, 1.05, 15.165], [2.778, 10.134, 8.112], [2.437, 8.679, 13.684], [1.266, 2.675, 8.002], [3.678, 4.028, 8.313], [6.469, 0.862, 6.616], [7.389, 0.528, 15.113], [4.202, 2.899, 13.246], [6.45, 6.452, 13.772], [7.447, 4.266, 7.876], [7.717, 10.283, 6.56], [4.834, 8.659, 7.325], [3.55, 8.438, 5.032], [6.806, 0.23, 9.583], [1.484, 5.181, 6.722], [7.299, 7.582, 7.31], [9.698, 2.803, 11.13], [7.77, 9.499, 9.044], [9.94, 4.006, 17.948], [5.354, 0.035, 5.692], [4.846, 10.342, 15.072], [2.321, 7.546, 5.654], [5.168, 5.108, 16.204], [7.235, 1.693, 20.298], [3.234, 5.176, 23.897], [5.679, 8.671, 23.945], [2.638, 1.671, 20.183], [5.999, 6.919, 22.133], [7.116, 1.671, 22.413], [7.03, 6.965, 18.485], [3.278, 6.916, 21.937], [9.716, 2.237, 16.017], [2.019, 8.659, 20.318], [8.533, 10.418, 21.936], [7.116, 5.17, 22.419], [8.487, 8.671, 23.894], [3.233, 1.672, 23.888], [1.867, 8.668, 22.415], [5.674, 1.666, 23.938], [0.8, 5.286, 18.716], [4.936, 3.051, 18.721], [2.671, 1.311, 16.24], [8.712, 10.508, 19.903], [4.598, 8.529, 19.833], [8.48, 1.673, 23.889], [2.302, 3.938, 18.104], [3.265, 10.246, 19.754], [9.781, 6.918, 23.522], [1.086, 8.174, 12.932], [1.867, 5.17, 22.419], [4.532, 10.416, 23.516], [5.998, 3.421, 22.131], [0.753, 10.419, 22.135], [8.605, 9.464, 15.546], [4.522, 5.418, 19.507], [5.678, 5.166, 23.948], [9.951, 6.803, 18.336], [8.526, 3.424, 21.937], [4.53, 6.917, 23.524], [1.864, 1.671, 22.417], [3.277, 3.427, 21.938], [0.646, 8.524, 18.348], [7.119, 8.668, 22.418], [3.34, 3.581, 19.782], [0.748, 6.918, 22.128], [9.817, 1.641, 19.831], [2.011, 6.913, 18.305], [7.373, 8.712, 20.286], [8.919, 3.413, 19.881], [8.485, 5.176, 23.894], [3.28, 10.416, 21.932], [0.747, 3.419, 22.127], [5.672, 1.918, 16.541], [9.862, 8.892, 19.801], [7.526, 10.446, 18.233], [2.097, 5.194, 20.348], [3.264, 9.9, 16.217], [10.006, 5.092, 20.242], [9.78, 10.418, 23.524], [3.384, 6.992, 19.84], [0.429, 8.666, 23.944], [0.423, 1.671, 23.946], [4.529, 3.419, 23.524], [10.09, 9.305, 16.891], [0.428, 5.167, 23.945], [7.478, 5.052, 20.191], [3.236, 8.67, 23.887], [6.161, 8.811, 18.301], [9.778, 3.419, 23.522], [8.544, 6.913, 19.813], [4.888, 10.689, 18.642], [6.276, 1.573, 18.462], [6.003, 10.417, 22.125], [8.526, 6.921, 21.936], [4.494, 8.442, 17.209], [6.993, 4.243, 14.063], [3.417, 8.836, 12.406], [3.177, 7.876, 14.904], [8.064, 4.406, 15.955], [1.849, 7.506, 10.915], [2.234, 9.818, 18.049], [5.181, 8.316, 11.217], [5.485, 2.321, 14.135], [5.206, 7.226, 15.498], [7.79, 3.002, 18.057], [0.781, 1.302, 14.739], [7.294, 8.272, 11.979], [1.748, 3.202, 11.592], [9.946, 9.59, 12.129], [6.244, 4.944, 18.147], [6.955, 8.504, 16.38], [9.767, 10.36, 14.17], [3.68, 3.246, 16.41], [3.852, 6.258, 11.472]]}, "run_times": ["melt and quench of 2 cells with the learned potential PET-MAD, 64 runs (164 atoms): 2,354 to 4,982 s each on 4 vCPUs (AMD EPYC, Intel Xeon).", "r²SCAN relaxation in VASP, 128 runs (164 atoms): 1,077 to 14,718 s each on 16 vCPUs (AMD EPYC, Intel Xeon).", "HSE06 single point in VASP, 4 runs (164 atoms): 1,086 to 1,858 s each on 16 vCPUs (AMD EPYC)."]}